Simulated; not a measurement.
{"formula": "Ti2V4Ga3N3", "space_group": "C2/c", "property": "Bader charges", "method": {"name": "r²SCAN, with Bader's analysis of the density", "program": "our DFT code", "known_error": "In our tests on over 100 crystals, our DFT code's and VASP's mean charges of an element differed by 0.01 e in the median, and by about 0.3 e at most, in perchlorates, where our DFT code's match a calculation with all the electrons."}, "notes": ["A Bader charge is not an oxidation state: in a salt it's usually smaller, and in an alloy it also counts how the atoms share the space.", "Our own script averages the atoms' charges, and gives any maximum of the density on a bond between two like atoms of a non-metal or metalloid to those atoms.", "Electrons between the atoms, as in an electride, count as an atom's unless the density has a maximum there."], "caution": "The crystal's structure or ground state is in some doubt; see the notes after the results.", "values": {"mean_charges_e": {"Ti": 1.52, "V": 1.18, "Ga": -0.8, "N": -1.79}, "mean_basin_volumes_Å3": {"Ti": 9.4, "V": 9.8, "Ga": 18.9, "N": 10.2}}, "structure": {"cell": {"a": 8.88, "b": 5.132, "c": 13.102, "beta": 103.05}, "sites": [["Ti", "8f", 0.0528, 0.0832, 0.9076], ["V", "8f", 0.1108, 0.4184, 0.0819], ["V", "8f", 0.222, 0.4161, 0.4182], ["Ga", "4e", 0, 0.5519, 0.25], ["Ga", "8f", 0.1819, 0.0989, 0.2497], ["N", "4c", 0.25, 0.25, 0], ["N", "8f", 0.0812, 0.2441, 0.5]], "relaxed_in": "r²SCAN", "starting_structure": "a calculated one from the Open Quantum Materials Database"}, "ground_state": {"method": "r²SCAN", "program": "our DFT code", "energy_above_hull_meV_per_atom": 18, "magnetic_order": "antiferromagnetic"}, "notes_on_the_results": {"notes": ["The remaining notes are on the crystal's structure and ground state.", "Only some starts reach its moments, and DFT often gives such a metal moments that the real one lacks, so this one's may not be real."]}, "run_times": {"this_property": ["Our DFT code, r²SCAN single point with Bader charges (24 atoms, 300 k-points, spin-polarised): 7.0 min on 16 vCPUs (Intel Xeon)."]}}